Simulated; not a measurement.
{"formula": "Cs3AlS3", "space_group": "P2_1/c", "property": "relaxed structure and formation energy", "method": {"name": "r²SCAN+rVV10", "program": "dft"}, "notes": ["The hull is built from a list of measured and predicted phases of these elements, in the same method. Most of those were relaxed by a learned potential and then loosely by DFT, which in a few left the potential's cell as it was.", "A label such as Cs1 counts that element's sites, in the structure's order.", "The formation energy is relative to bcc Cs, fcc Al and orthorhombic S₈.", "Our list of phases has no other structure of this formula, so none was compared.", "The gap in r²SCAN+rVV10 is typically 20 to 30% too narrow, by our tests."], "values": {"formation_energy_eV_per_atom": -1.525, "energy_above_hull_meV_per_atom": 0, "cohesive_energy_eV_per_atom": 3.71, "band_gap_eV": 3.52, "gap_is_direct": false, "least_direct_gap_eV": 3.65, "density_g_per_cm3": 3.72, "volume_Å3_per_atom": 33.3, "magnetic_order": "none", "dimensions_of_bonding": 3, "is_polar": false, "nearest_neighbours_Å": {"Al–S": 2.23, "Cs–S": 3.33}, "neighbours": {"Cs1": "5 S at 3.33 to 3.68 Å [1 more S at 4.30 Å]", "Cs2": "6 S at 3.44 to 4.08 Å, 4 Cs at 3.97 to 4.05 Å and 1 Al at 4.03 Å", "Cs3": "7 S at 3.40 to 3.94 Å and 1 Al at 3.66 Å", "Al": "4 S at 2.23 to 2.33 Å [AlS₄ tetrahedron, angles 94 to 114°]", "S1 and S3": "1 Al at 2.23 to 2.24 Å and 7 Cs at 3.33 to 4.08 Å", "S2": "2 Al at 2.30 and 2.33 Å (86° apart) and 4 Cs at 3.40 to 3.68 Å"}, "shortest_distances_of_other_pairs_Å": {"Al–Al": 3.16}, "lowest_mixture_of_other_formulas": [{"formula": "Cs4Al2S5", "space_group": "P-1", "share_of_atoms": 0.786, "formation_energy_eV_per_atom": -1.546, "structure_is_by_analogy": true}, {"formula": "Cs2S", "space_group": "Pnma", "share_of_atoms": 0.214, "formation_energy_eV_per_atom": -1.279, "structure_is_from": "the Materials Project"}], "energy_above_that_mixture_meV_per_atom": -36}, "structure": {"cell": {"a": 8.186, "b": 13.3, "c": 10.622, "beta": 126.27}, "sites": [["Cs", "4e", 0.1085, 0.1356, 0.4913], ["Cs", "4e", 0.1417, 0.0798, 0.8808], ["Cs", "4e", 0.3661, 0.6873, 0.5748], ["Al", "4e", 0.4342, 0.0557, 0.3453], ["S", "4e", 0.1564, 0.152, 0.2017], ["S", "4e", 0.3726, 0.6035, 0.8936], ["S", "4e", 0.392, 0.5549, 0.2556]], "relaxed_in": "r²SCAN+rVV10", "before_relaxation": {"source": "a guess, made by putting other elements into another crystal's structure, and relaxing or resizing it with learned potentials", "space_group": "P2_1/c", "cell": {"a": 8.37, "b": 13.505, "c": 10.973, "beta": 128.25}, "sites": [["Cs", "4e", 0.1096, 0.1411, 0.4773], ["Cs", "4e", 0.1508, 0.0712, 0.8841], ["Cs", "4e", 0.3673, 0.6996, 0.5956], ["Al", "4e", 0.4336, 0.0512, 0.3454], ["S", "4e", 0.157, 0.1474, 0.194], ["S", "4e", 0.3718, 0.6035, 0.8968], ["S", "4e", 0.3893, 0.5457, 0.2444]]}}, "notes_on_the_results": {"notes": ["DFT reaches this structure both by itself and after a learned potential has taken the relaxation's first steps. No distortion of lower symmetry was looked for, except any that an order of spins or orbitals brings, so the crystal may be unstable against one.", "Through its 4 S, Al shares an edge with 1 Al. That count leaves out Cs.", "No moments survive from a start with parallel spins.", "The band gap is indirect, from the zone-boundary point k = (0.5, 0, 0) to Γ. The least direct gap lies at Γ. Here k is in the reciprocal axes of the conventional cell."], "on_the_method": {"known_error": "On compounds with a large volume per atom in our tests, it missed measured formation enthalpies by 0.06 eV per atom and volumes by 1.7% on average. Its competing phases and elements may have used any of our builds. Put on one zero, their energies agreed within 0.13 meV per atom in nine of ten, but about one magnetic run in fifty ended in another state."}}, "run_times": {"relaxation_and_ground_state": ["The learned potential PET-MAD, first guess at the structure, which DFT may not use (28 atoms): 11 s on 4 vCPUs (Intel Xeon).", "r²SCAN+rVV10 single point, 3 runs (28 atoms): from 14 s (12 k-points, spin-polarised) to 19 s (48 k-points) on 16 vCPUs (Intel Xeon), summing to 48 s.", "r²SCAN+rVV10 relaxation, 2 runs (28 atoms): 15 s (8 k-points, 5 steps) and 18 s (12 k-points, 6 steps) on 16 vCPUs (Intel Xeon).", "r²SCAN+rVV10 single point with band energies, 3 runs (28 atoms, 12 k-points): from 9 s (bands at 10 k-points) to 52 s (bands at 49 k-points) on 16 vCPUs, summing to 94 s.", "Together these used 47 vCPU-minutes."]}}